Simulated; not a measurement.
{"formula": "C2H12CuN8O8", "space_group": "C2/c", "property": "orbital make-up of the electronic states", "method": {"name": "r²SCAN+rVV10, with Löwdin's projections of the states", "program": "our DFT code", "known_error": "In our tests on 61 crystals, our DFT code and VASP agreed within 0.05 eV on a centre and 1 point on a share nine times in ten, but another choice of orbitals often changes a share by 10 to 60% of itself, and typically moves a centre by 0.1 eV, or by 0.3 for an early metal's d and 0.7 for a metal's p."}, "notes": ["Our DFT code projects the states on free atoms' orbitals, made orthogonal by Löwdin's method, and our own script averages over energy, so counts and shares are approximate.", "A shell's centre is the mean energy of the middle 80% of its filled states, over all its element's atoms, and its marks are the means around their 10% and 90% points. Its count includes its share of the bonds, so a formally empty shell has one too.", "Energies are from the valence-band top, and states are counted down to −12 eV. A shell may have gaps between its marks, so its centre is a mean and needn't be a level. Weight in a distant band can pull a mark far out, and the centre too.", "The shares of the highest filled and the lowest empty state are means over any states that are degenerate with them. Those within 0.3 eV can differ, since a flatter band nearby can outweigh that state.", "The rest of the states lies in shells that aren't named, such as most elements' outer s, or in no orbital, as between the atoms. Most metals' empty p shells aren't projected on, so their neighbours' counts and shares take in part of that weight.", "The remaining notes are on the crystal's structure and ground state.", "Without a U, the gap in r²SCAN+rVV10 of a compound with moments on an open d shell can be several times too narrow.", "r²SCAN+rVV10 can choose the wrong magnetic order, or give one to a crystal that really has none."], "caution": "Some of these results are doubtful; see the notes after them.", "structure": {"cell": {"a": 12.684, "b": 9.986, "c": 8.985, "beta": 108.51}, "sites": [["Cu", "4e", 0, 0.174, 0.25], ["C", "8f", 0.0556, 0.3117, 0.746], ["O", "8f", 0.0008, 0.1692, 0.542], ["O", "8f", 0.1065, 0.4534, 0.9504], ["O", "8f", 0.1667, 0.2538, 0.5962], ["O", "8f", 0.2388, 0.3678, 0.8748], ["N", "8f", 0.0778, 0.2429, 0.6256], ["N", "8f", 0.1097, 0.3159, 0.245], ["N", "8f", 0.1209, 0.0345, 0.3061], ["N", "8f", 0.1386, 0.3798, 0.8596], ["H", "8f", 0.0755, 0.3871, 0.1629], ["H", "8f", 0.1004, 0.0454, 0.8619], ["H", "8f", 0.14, 0.3608, 0.3517], ["H", "8f", 0.1372, 0.0018, 0.2085], ["H", "8f", 0.1752, 0.2754, 0.2184], ["H", "8f", 0.1937, 0.0723, 0.3784]], "relaxed_in": "r²SCAN+rVV10", "starting_structure": "a measured one from the Crystallography Open Database"}, "values": {"filled_shells": {"Cu 3d": {"electrons_per_atom": 9.3, "centre_eV": -2.15, "lower_mark_eV": -4.6, "upper_mark_eV": -0.9}, "C 2p": {"electrons_per_atom": 2.3, "centre_eV": -5.41, "lower_mark_eV": -10.9, "upper_mark_eV": -1.0}, "O 2p": {"electrons_per_atom": 4.4, "centre_eV": -4.23, "lower_mark_eV": -9.1, "upper_mark_eV": -1.7}, "N 2p": {"electrons_per_atom": 3.1, "centre_eV": -6.93, "lower_mark_eV": -9.1, "upper_mark_eV": -3.2}, "H 1s": {"electrons_per_atom": 0.4, "centre_eV": -7.42, "lower_mark_eV": -8.7, "upper_mark_eV": -5.9}}, "shares_within_0.3_eV_of_the_valence_band_top_percent": {"N 2p": 51, "Cu 3d": 35, "O 2p": 2, "H 1s": 1, "C 2p": 1, "the rest": 10}, "shares_within_0.3_eV_of_the_conduction_band_bottom_percent": {"O 2p": 55, "N 2p": 39, "Cu 3d": 2, "H 1s": 1, "the rest": 3}, "shares_of_the_highest_filled_state_percent": {"N 2p": 53, "Cu 3d": 35, "O 2p": 2, "C 2p": 1, "H 1s": 1, "the rest": 9}, "shares_of_the_lowest_empty_state_percent": {"O 2p": 51, "N 2p": 38, "Cu 3d": 6, "H 1s": 1, "the rest": 4}, "other_spins_edge_below_the_valence_band_top_eV": 0.63, "other_spins_edge_above_the_conduction_band_bottom_eV": 0.05, "top_and_bottom_have_opposite_spins": true}, "ground_state": {"method": "r²SCAN+rVV10", "program": "our DFT code", "energy_above_hull_meV_per_atom": 464, "magnetic_order": "ferromagnetic", "kind_of_order_is_decided_in_this_method": false}, "notes_on_the_results": {"notes": ["What a shell has below the lowest energy that is counted, as in the 2s bands of N, O and F, is left out, so its count can be short. That limit may run through a band here, so the marks and centres of C 2p may depend on it.", "The remaining notes are on the crystal's structure and ground state.", "Its volume ends 7% smaller than in the measured structure from which it began. The calculation leaves out thermal and zero-point expansion.", "The magnetic order is undecided, since the lowest states are too close to rank with confidence.", "The gap depends on the order: in r²SCAN+rVV10 and on the same k-points, another state, with opposed spins and no net moment, has a gap that is 0.06 eV wider."]}, "run_times": {"this_property": ["Our DFT code, r²SCAN+rVV10 single point with density of states (62 atoms, 48 k-points, 448-point k-mesh for the density of states, spin-polarised): 4.6 min on 16 vCPUs (Intel Xeon)."]}}